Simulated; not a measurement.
{"formula": "SrMg3Zn2", "space_group": "P6/mmm", "property": "optical response and colour of a metal", "method": {"name": "r²SCAN", "program": "dft", "known_error": "In our tests on 21 metals, its reflectance near 633 nm missed the measured one by 4 percentage points in the median, but by 19 to 28 in copper, TiN and AuAl₂, and in an earlier test by 38 in VN."}, "notes": ["The spectrum is that of independent particles, without local fields or spin–orbit coupling. The free electrons' damping isn't calculated, but taken as 0.1 eV. The transitions between bands are smeared by 0.1 eV, and their lifetimes, which would smooth peaks and dips, are left out.", "A reflectance is a flat surface's at normal incidence, and the colour is that of its mirror reflection in daylight. They and ε are means over polarisations. The film is free-standing and has that mean ε, and the sunlight is AM1.5G. The sphere is far smaller than the wavelength, and a value for a range is a mean over photon energy.", "The lowest plasmon is taken as the first energy at which ε₁ rises through zero with an ε₂ under 2, or under 5 if that zero is sharp. The strongest peak of energy loss can lie far higher. Over 8 eV ε₁ often grazes zero, so the plasmon can be many eV wide, and another zero could have counted. Its energy hasn't been tested against measurement."], "values": {"unscreened_plasma_energy_of_free_electrons_eV": 4.66, "least_unscreened_plasma_energy_over_polarisations_eV": 4.32, "polarisation_of_plasmon_and_onset": "along c", "lowest_plasmon_eV": 10.78, "interband_onset_eV": null, "reflectance_percent": {"450 nm": 72, "550 nm": 73, "633 nm": 79, "650 nm": 80}, "permittivity_at_633_nm": {"ε1": -17, "ε2": 11}, "interband_ε2": {"0.5 eV": 89, "0.75 eV": 47, "1 eV": 44, "1.25 eV": 33, "1.5 eV": 23, "2 eV": 10, "3 eV": 5.1, "5 eV": 2.1}, "plasmonic_quality_−ε1/ε2_at_633_nm": 1.6, "colour_CIELAB": {"L*": 89, "a*": 3, "b*": 2, "C*": 3}, "sunlight_absorbed_by_an_opaque_piece_percent": 23, "daylight_through_a_10_nm_film_percent": 33, "width_of_hyperbolic_range_eV": 0.0, "absorption_of_a_small_sphere_in_water_um2_per_um3": {"400 to 700 nm": 20, "700 to 1350 nm": 2.8}, "mean_interband_ε2_from_800_to_2500_nm": 43}, "structure": {"cell": {"a": 10.334, "c": 4.588}, "sites": [["Sr", "1a", 0, 0, 0], ["Sr", "2d", "1/3", "2/3", 0.5], ["Mg", "3f", 0.5, 0, 0], ["Mg", "6k", 0.2979, 0, 0.5], ["Zn", "6l", 0.1867, 0.3734, 0]], "relaxed_in": "r²SCAN", "starting_structure": "a calculated one from the Alexandria database"}, "ground_state": {"method": "r²SCAN", "program": "dft", "energy_above_hull_meV_per_atom": 0, "magnetic_order": "none"}, "notes_on_the_results": {"notes": ["The free electrons' plasma energy is 4.66 eV (4.3 across c and 5.3 along c). The plasmon is given for light polarised along c, where the crystal conducts best. With the transitions between bands, the lowest plasmon lies at 10.78 eV, where that polarisation's ε₁ rises through zero and ε₂, with the free electrons' part, is 0.28.", "For light polarised along c, the ε₂ of the transitions between bands is already over 1 at 0.3 eV, the lowest energy that is looked at, so no onset is given. A clear window, in which it stays under 1 just above the plasmon, is looked for only where the plasmon lies under 5 eV.", "The absorption of a small sphere of it in water has no strong, clear peak between 0.5 and 5 eV, but rises to 241 μm² per μm³ by 5 eV. The sphere's plasmon needs ε₁ near −3.5 and a small ε₂."]}, "run_times": {"this_property": ["r²SCAN single point with independent-particle optics (18 atoms, 250 k-points, 232 bands, k·p interpolation between the k-points): 2.8 min on 4 vCPUs (AMD EPYC)."]}}